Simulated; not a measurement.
{"fragment": "SiHBr2", "formula": "SiHBr2", "face": "NbSi₂(10-12)", "about": "Part of a network of reactions for the thermal atomic layer deposition of NbSi2 on itself. The slab was cut from the crystal at rev-vdW-DF2's lattice (a = 4.810, c = 6.607 Å), and is 7.6 Å thick, with its lowest 52% of atoms held and Si outermost. In rev-vdW-DF2 it had the lowest surface energy, by only 1 to 3%, of 24 endings of 6 low-index faces that aren't polar, each in its smallest cell, at chemical potentials midway between those of the film's equilibria with its two neighbouring solids. In rev-vdW-DF2's tests of this slab with Cl, CO and an adatom, a finer k-mesh than the energies' moved an energy of adsorption by up to 0.006 eV (0.5%), a wider cell (where the site was the same) by 0.01 eV (1.0%), and more held layers by 0.03 eV (2.5%), where the percentages are of those energies' mean size.", "method": "Plane-wave PAW DFT. rev-vdW-DF2 made the structures and vibrations, from starts that learned potentials proposed, and r²SCAN+rVV10, optB88-vdW and RPBE are single points on those structures. optB88-vdW is close kin to rev-vdW-DF2, so their agreement shows little, and RPBE has no dispersion, so it binds large fragments too weakly. A star marks what is adsorbed. Each fragment is alone in its cell on a clean face, where a film that grows is crowded and rough. Energies are electronic, with no zero-point energy unless they say so. The slab is Nb27Si60, with its lowest 45 atoms held, in a cell of 1.53 nm² by 25 Å, with a dipole correction. Its k-mesh is 2×2 shifted for structures and 3×3 shifted for energies, which are extrapolated from a Gaussian smearing of 0.2 eV. Each energy had a search for lower electronic states. rev-vdW-DF2's also tested for a magnet, and the other methods have spin only where it found one. Free molecules and solids were relaxed in rev-vdW-DF2 too, in cells and meshes of their own, and each method has one cutoff for them and the slab. Atoms count as bonded within 1.22 times the sum of their covalent radii plus 0.1 Å, and hollows of different stacking aren't told apart. Wavenumbers are with the slab held still, so by the reduced mass the stretch of a bond to one of its atoms is too low, by up to about half where that atom is much the lighter.", "search": "The learned potential PET-MAD relaxed 112 starts, which were made by docking it at random sites. It then tried 64 changes to the lowest. Another learned potential relaxed 144 more starts. DFT relaxed 5 of the proposed structures.", "known_errors": ["Against 9 binding energies of H, O and small molecules on Ru, Rh and Ir, derived from measurements, the mean absolute error was 0.33 eV (29% of the mean size) in rev-vdW-DF2, 0.49 (43%) in r²SCAN+rVV10, 0.33 (29%) in optB88-vdW and 0.29 (25%) in RPBE. In rev-vdW-DF2, all of them were too strong. RPBE's error is mostly that of NH₃ and two alkanes, which it binds too weakly or not at all. In rev-vdW-DF2, 7 differences between them of over 0.2 eV (0.61 on average) were 25% off, and 100% had the right sign. So rev-vdW-DF2 missed our pass mark (0.2 eV and 25%, with differences under 50% off and 85% right in sign). Trends between faces are barely tested. No measured case had a halogen, a precursor or a large ligand, or was on Mo or a compound.", "A random 75 early fragments were searched again, about three times as hard and from another seed. In rev-vdW-DF2 that found a state over 0.1 eV lower (3% of a mean formation energy) in 6 of them, by at most 0.8 eV. The larger ones among them had had about 50 to 65 starts on PET-MAD, where later ones have 112."], "first_starts_that_became_something_else_on_PET-MAD": {"SiHBr* + Br*": 37, "SiH* + 2 Br*": 7, "SiBr2* + H*": 1}, "formation_energy_eV": {"reaction": "2 HBr(g) + SiH4(g) → SiHBr2* + 2.5 H2(g)", "rev-vdW-DF2": -2.53, "r²SCAN+rVV10": -2.52, "optB88-vdW": -2.47, "RPBE": -1.56, "range": "0.97 eV, 43% of their mean size (0.06 eV without RPBE)", "signs": "agree"}, "in_rev-vdW-DF2": {"bonded": "Si to 2 Nb and 1 Si; H to 1 Nb", "bonds_to_the_slab_Å": {"Si2–Nb(s)": [2.63, 2.81], "Si2–Si(s)": [2.72], "H3–Nb(s)": [1.95]}, "own_bonds_Å": {"Br1–Si2": 2.31, "Si2–H3": 1.63, "Si2–Br4": 2.33}, "bader_charge_e": -0.55, "bader_charges_e": {"Br1": -0.6, "Si2": 1.27, "H3": -0.61, "Br4": -0.61}, "work_function_eV": {"clean": 4.98, "with_it": 5.16}, "d_band_centre_of_the_bonded_atoms_when_clean_eV": 0.62, "largest_move_of_a_slab_atom_Å": 0.14, "wavenumbers_cm-1": "23 31 42 83 93 138 202 340 371 552 1289 1442", "poses_and_their_eV_above_it_on_the_structures_mesh": [["Si to 1 Nb and 1 Si; H to 1 Nb", -0.01], ["Si to 2 Nb and 1 Si; H to 1 Nb", 0.0], ["Si to 1 Nb and 1 Si; H to 1 Nb", 0.02]], "structure_Å": "Br1 0.00 0.00 2.91; Si2 -1.21 -1.02 1.24; H3 -0.29 -2.37 1.24; Br4 -2.90 -1.90 2.58; Nb(s) -1.38 0.18 -1.10; Nb(s) 0.01 -2.69 -0.66; Si(s) 1.07 -0.26 -0.03"}, "doubts": ["Some of these results are doubtful; see the notes after them."], "notes_on_the_results": {"doubts": ["In DFT 2 of its 5 starts didn't stay whole, and the lowest of those became SiHBr* + Br*, so this minimum may be a high and short-lived one, whose energy is no guide to how strongly the face binds it."]}, "run_times": ["a search for a fragment's poses with the learned potential PET-MAD (91 atoms): 549 s on 16 vCPUs (Intel Xeon).", "relaxations with a learned potential, and not DFT (91 atoms): 15 s on one shared H100.", "rev-vdW-DF2 relaxation of a slab, 6 runs (87 to 91 atoms): 33 to 1,632 s each on 16 vCPUs (AMD EPYC, Intel Xeon).", "rev-vdW-DF2 single point on a slab, with a search for lower electronic states, 4 runs (87 to 91 atoms): 16 to 927 s each on 16 vCPUs (AMD EPYC, Intel Xeon).", "r²SCAN+rVV10 single point on a slab, with a search for lower electronic states, 2 runs (87 to 91 atoms): 89 to 243 s each on 16 vCPUs (AMD EPYC, Intel Xeon).", "optB88-vdW single point on a slab, with a search for lower electronic states, 2 runs (87 to 91 atoms): 48 to 196 s each on 16 vCPUs (AMD EPYC, Intel Xeon).", "RPBE single point on a slab, with a search for lower electronic states, 2 runs (87 to 91 atoms): 24 to 49 s each on 16 vCPUs (AMD EPYC).", "rev-vdW-DF2 force constants of an adsorbate by finite differences in the DFT code (91 atoms): 1,053 s on 16 vCPUs (Intel Xeon)."]}